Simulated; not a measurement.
{"formula": "SrGa2B2O7", "space_group": "Cmcm", "property": "dielectric response", "method": {"name": "r²SCAN perturbation theory, at 0 K", "program": "dft", "known_error": "In our tests against measurements, in r²SCAN, electronic permittivities of main-group and closed-shell compounds were typically 4% too high (65 crystals), and static ones under 20 were 4% off (85, mostly measured at room temperature)."}, "notes": ["The indices and the reflectance, at normal incidence, hold well below the gap and above the vibrations, and the polarisability is by Clausius and Mossotti's relation. A single permittivity is a mean over directions, and the single index and the reflectance follow from the mean electronic permittivity. The principal indices are listed lowest first, and the birefringence is their spread.", "Tensors have x along a and y in the plane of a and b, and a Born tensor is that of the atom at its site's listed position, with a row for each direction of the field. An element's sites are numbered in the structure's order.", "The listed frequencies are harmonic, at Γ and transverse, with each degenerate set given once. Stability away from Γ wasn't calculated.", "The remaining notes are on the crystal's structure and ground state.", "The gap in r²SCAN is typically 20 to 30% too narrow, by our tests."], "values": {"static_permittivity": 8.98, "electronic_permittivity": 3.0, "ionic_permittivity": 5.98, "refractive_index": 1.73, "principal_refractive_indices": [1.686, 1.75, 1.758], "birefringence": 0.071, "reflectance_below_the_gap": 0.072, "electronic_polarisability_Å3_per_formula_unit": 13.3, "static_permittivity_tensor": [[7.6, 0, 0], [0, 7.0, 0], [0, 0, 12.4]], "electronic_permittivity_tensor": [[3.06, 0, 0], [0, 3.09, 0], [0, 0, 2.84]], "born_charges_e": [{"site": "Sr", "mean": 2.53, "tensor": [[2.69, 0, 0], [0, 2.65, 0], [0, 0, 2.25]]}, {"site": "Ga", "mean": 2.85, "tensor": [[2.56, 0.21, 0], [0.14, 3.07, 0], [0, 0, 2.91]]}, {"site": "B", "mean": 2.19, "tensor": [[2.9, -0.41, 0], [0.34, 2.63, 0], [0, 0, 1.06]]}, {"site": "O1", "mean": -1.7, "tensor": [[-3.04, 0, 0], [0, -1.22, 0], [0, 0, -0.83]]}, {"site": "O2", "mean": -1.91, "tensor": [[-1.74, 0, 0], [0, -1.64, 0.15], [0, 0.22, -2.36]]}, {"site": "O3", "mean": -1.76, "tensor": [[-1.82, 0.23, 0], [0.06, -2.26, 0], [0, 0, -1.2]]}, {"site": "O4", "mean": -1.78, "tensor": [[-1.73, -0.42, 0], [-0.6, -2.51, 0], [0, 0, -1.12]]}], "infrared_active_frequencies_cm-1": [65, 130, 131, 136, 168, 185, 186, 221, 279, 313, 321, 343, 448, 481, 489, 499, 584, 636, 650, 705, 743, 759, 877, 1025, 1288, 1343, 1353, 1363], "permittivity_that_each_adds": [1.95, 0.0, 0.52, 0.11, 0.51, 0.13, 0.37, 0.15, 0.22, 0.13, 0.03, 0.7, 0.09, 0.04, 0.23, 0.01, 0.05, 0.34, 0.0, 0.01, 0.04, 0.02, 0.01, 0.01, 0.16, 0.16, 0.0, 0.01], "other_optical_frequencies_cm-1": [69, 85, 96, 123, 125, 128, 133, 135, 157, 161, 175, 206, 212, 213, 232, 280, 283, 317, 318, 328, 348, 436, 466, 468, 497, 501, 550, 573, 632, 637, 677, 697, 713, 720, 750, 881, 1031, 1266, 1314, 1386, 1398], "highest_polar_longitudinal_frequency_cm-1": 1449}, "structure": {"cell": {"a": 11.71, "b": 8.372, "c": 5.702}, "sites": [["Sr", "4c", 0, 0.1835, 0.25], ["Ga", "8g", 0.2091, 0.9157, 0.25], ["B", "8g", 0.1093, 0.5961, 0.25], ["O", "4c", 0, 0.6624, 0.25], ["O", "8e", 0.1298, 0, 0], ["O", "8g", 0.1303, 0.4353, 0.25], ["O", "8g", 0.1996, 0.6965, 0.25]], "relaxed_in": "r²SCAN", "starting_structure": "a measured one from the Crystallography Open Database"}, "ground_state": {"method": "r²SCAN", "program": "dft", "energy_above_hull_meV_per_atom": 5, "magnetic_order": "none"}, "notes_on_the_results": {"notes": ["Of the 5.98 that the ions add to the mean permittivity, 1.95 comes from the vibration at 65 cm⁻¹ (kinetic energy 48% O, 41% Sr and 11% B), 0.70 from that at 343 cm⁻¹ (78% O and 21% Ga) and 0.52 from that at 131 cm⁻¹ (62% Sr, 17% Ga and 15% O). The polar vibrations' mean frequency, weighted by what each adds and taken over inverse squares, is 105 cm⁻¹.", "The lowest optical vibration's kinetic energy is 48% O, 41% Sr and 11% B, and the highest one's 68% B and 32% O.", "The structure's symmetry forbids piezoelectricity."]}, "run_times": {"this_property": ["r²SCAN DFPT Γ-point phonons, permittivity and Born charges with their ground state (24 atoms, 36 k-points, 36-point k-mesh for the density and further k-points of its own for the field's response): 41 s on 16 vCPUs (AMD EPYC)."]}}